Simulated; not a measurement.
{"formula": "YCuSe2", "space_group": "C2/m", "property": "point defect", "of": {"defect": "interstitial H"}, "method": {"name": "r²SCAN supercell at one k-point, searched from several starting structures in PBEsol, corrected for its size, and set against HSE06's band edges", "program": "VASP 6.6.1, with our DFT code for the band edges and the permittivity, and pydefect 0.10.1 for the correction", "known_error": "Hydrogen's levels were 0.07 eV from measured ones on average in eight semiconductors; formation energies were 0.5 eV off for Schottky and Frenkel pairs, nearly all in halides, and a like calculation of neutral oxygen vacancies was 0.8 eV off."}, "notes": ["Charges from +1 to −1 were calculated, in a supercell of 48 atoms whose images lie 9.6 Å apart. There, at one mean-value k-point, away from Γ, VASP relaxed 13 defect structures with PBEsol, and then, with r²SCAN, the best at each charge that the defect held. A relaxation stops, often at its first step in the second functional, once it is predicted to gain under 4 meV more in the first or 8 meV in the second, and that gain is counted. One that runs out of steps may have up to 50 meV left. The size correction (after Kumagai and Oba) uses a static permittivity of 11.2 to 15.9 by axis.", "H₂ is taken as no richer than at 1000 K and 1 bar, and all else is at 0 K.", "Only its likeliest places were calculated, so a lower one may have been missed. Only the nearest neighbours are listed, so longer bonds may be left out.", "The remaining notes are on the crystal's structure and ground state.", "r²SCAN puts Cu's and Ag's filled d levels too high, so such a compound's gap is typically 0.6 to 1.1 eV too narrow, and can close."], "structure": {"cell": {"a": 14.556, "b": 4.07, "c": 7.088, "beta": 117.98}, "sites": [["Y", "4i", 0.2496, 0, 0.255], ["Cu", "4i", 0.0642, 0, 0.4056], ["Se", "4i", 0.1267, 0, 0.7954], ["Se", "4i", 0.3805, 0, 0.7058]], "relaxed_in": "r²SCAN", "starting_structure": "a guess, made by putting other elements into another crystal's structure, and relaxing or resizing it with learned potentials"}, "values": {"host_band_gap_eV": 1.97, "stable_charges": [1, -1], "transition_levels": [{"charges": "+1/-1", "above_valence_band_eV": 0.89, "below_conduction_band_eV": 1.08}], "formation_energy_with_fermi_level_at_valence_band_top_eV": {"+1": 1.06, "0": 2.1, "-1": 2.85}, "formation_energy_with_fermi_level_in_mid_gap_eV": 1.86, "growth_for_these_energies": {"favours_the_defect": "most", "chemical_potentials_from_elements_at_0_K_eV": {"H": -0.71}, "in_equilibrium_with": ["H₂ gas at 1000 K and 1 bar"]}, "capture_of_a_carrier": {"charge_before": 0, "captures": "hole", "zero_phonon_line_eV": 1.04, "relaxation_energy_eV": 0.84, "mean_phonon_energy_meV": null, "huang_rhys_factor": null, "classical_barrier_to_nonradiative_capture_eV": null, "emission_peak_if_radiative_eV": null, "emission_width_at_300_K_eV": null}}, "ground_state": {"method": "r²SCAN", "program": "our DFT code", "energy_above_hull_meV_per_atom": 3, "magnetic_order": "none"}, "notes_on_the_results": {"notes": ["Aligned by the mean electrostatic potential, HSE06's valence-band top lies 0.46 eV below r²SCAN's, and its conduction-band bottom 0.09 eV above r²SCAN's, whose gap is 1.42 eV with the supercell's settings. Unless it is said below, a deep level stays put while those edges move, so its depth changes by that edge's shift.", "The level (+1/−1) takes more than one electron at once (negative U), and there the charge 0 lies 0.14 eV higher.", "At a charge of +1, it has 1 Se at 1.56 Å. At a charge of −1, it has 1 Cu at 1.78 Å and 3 Y at 2.18 to 2.24 Å.", "At a charge of 0 the defect can capture a hole from the valence-band top, which frees 1.04 eV. The atoms then rearrange, by 6.1 amu^½ Å in mass-weighted distance, and give 0.84 eV to phonons, so the emission peaks at 0.20 eV. Of that relaxation, 0.03 eV is the correction for the cell's size, mostly for the ions' polarisation beyond it. The motion and its forces are only those within the cell. An atom moves by 1.5 Å or more, so that distance is too long if a like site lies nearer. By the forces that set off that motion, the phonons' mean energy is 12 meV, and so the Huang–Rhys factor is 69. That makes the band 0.24 eV wide at half its height in the cold, and 0.49 eV at 300 K. The two states' parabolas cross 0.01 eV up, which is the classical barrier to capture without light. Any error in HSE06's gap passes into these energies. This capture is at the level (+1/0), 1.04 eV above the valence-band top and 0.93 eV below the conduction-band bottom. That isn't among the levels above, since the state at a charge of 0 misses being stable by 0.14 eV where it comes nearest. In that state, with one unpaired electron and 38% of the atoms' spin on one Cu and one Se, it has 1 Cu at 1.63 Å and 3 Y at 2.29 to 2.36 Å. One pair of parabolas doesn't describe so long a move, so the phonons' energy, the Huang–Rhys factor and the barrier can't be trusted. By these energies so much of what the capture frees goes to phonons that it would hardly give light, so its peak and width are only for information. In our tests in GaN, this method's emission peaks were 0.15 to 0.9 eV too low."]}, "run_times": {"this_property": ["Our DFT code, r²SCAN single point (8 atoms, 48 k-points): 8 s on 4 vCPUs (Intel Xeon).", "Our DFT code, HSE06 single point with band energies (8 atoms, 108 k-points, bands at 2 k-points): 66 s on 16 vCPUs (AMD EPYC).", "Our DFT code, r²SCAN single point with band energies (8 atoms, 108 k-points, bands at 4 k-points): 11 s on 4 vCPUs (Intel Xeon).", "Our DFT code, r²SCAN DFPT Γ-point phonons, permittivity and Born charges with their ground state (8 atoms, 135 k-points, further k-points of its own for the field's response): 59 s on 16 vCPUs (AMD EPYC).", "pydefect, finite-size charge corrections, 20 runs: 2 to 3 s each on 4 vCPUs, summing to 42 s.", "Its runs, timed or not, include those on the perfect crystal, and any on an element, but not those behind its hull of competing phases."]}}